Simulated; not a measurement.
{"formula": "CuZnGe2O6", "space_group": "C2/c", "property": "orbital make-up of the electronic states", "method": {"name": "r²SCAN+U (U = 3 eV on Cu), with Löwdin's projections of the states", "program": "our DFT code", "known_error": "In our tests on eleven compounds of Cr to Ni, VASP's U, which acts on other orbitals than our DFT code's, gave the d states 1 to 9 points more of the valence edge, in one made the lowest empty state another band's, and moved the d states' centre up by up to 0.4 eV and the anion's p down by up to 0.6 in the five where those were compared, while another choice of orbitals often changes a share by 10 to 60% of itself."}, "notes": ["Our DFT code projects the states on free atoms' orbitals, made orthogonal by Löwdin's method, and our own script averages over energy, so counts and shares are approximate.", "A shell's centre is the mean energy of the middle 80% of its filled states, over all its element's atoms, and its marks are the means around their 10% and 90% points. Its count includes its share of the bonds, so a formally empty shell has one too.", "What a shell has below the lowest energy that is counted, as in the 2s bands of N, O and F, is left out, so its count can be short.", "In our tests against measurement (in arXiv:1505.05245 and arXiv:2007.11150), r²SCAN put the d states of Zn and Cd 1.6 to 3.2 eV too high.", "Energies are from the valence-band top, and states are counted down to −12 eV, or −17 for Zn 3d and Ge 4s. A shell may have gaps between its marks, so its centre is a mean and needn't be a level. Weight in a distant band can pull a mark far out, and the centre too.", "The U lowers the filled states of the shell that it acts on and raises the empty ones, so these figures depend on its size.", "The shares of the highest filled and the lowest empty state are means over any states that are degenerate with them. Those within 0.3 eV can differ, since a flatter band nearby can outweigh that state.", "The rest of the states lies in shells that aren't named, such as most elements' outer s, or in no orbital, as between the atoms. Most metals' empty p shells aren't projected on, so their neighbours' counts and shares take in part of that weight.", "The remaining notes are on the crystal's structure and ground state.", "In our tests on ten oxides and oxychlorides of divalent Cu, the gap in r²SCAN with a U missed measured ones by 0.4 eV on average, and was from 1.0 too narrow to 0.4 too wide.", "r²SCAN+U can choose the wrong magnetic order, or give one to a crystal that really has none."], "caution": "The crystal's structure or ground state is in some doubt; see the notes after the results.", "structure": {"cell": {"a": 9.786, "b": 9.078, "c": 5.162, "beta": 103.98}, "sites": [["Cu", "4e", 0, 0.2671, 0.25], ["Zn", "4e", 0, 0.907, 0.25], ["Ge", "8f", 0.1991, 0.4072, 0.7728], ["O", "8f", 0.1173, 0.0896, 0.1344], ["O", "8f", 0.1157, 0.2548, 0.6058], ["O", "8f", 0.14, 0.4338, 1.0715]], "relaxed_in": "r²SCAN+U (U = 3 eV on Cu)", "starting_structure": "a calculated one from the Alexandria database"}, "values": {"filled_shells": {"Cu 3d": {"electrons_per_atom": 9.2, "centre_eV": -3.21, "lower_mark_eV": -5.3, "upper_mark_eV": -1.1}, "Zn 3d": {"electrons_per_atom": 9.9, "centre_eV": -3.83, "lower_mark_eV": -5.1, "upper_mark_eV": -1.7}, "Ge 4s": {"electrons_per_atom": 0.5, "centre_eV": -7.71, "lower_mark_eV": -8.7, "upper_mark_eV": -4.6}, "Ge 4p": {"electrons_per_atom": 1.0, "centre_eV": -4.58, "lower_mark_eV": -6.4, "upper_mark_eV": -1.9}, "O 2p": {"electrons_per_atom": 5.1, "centre_eV": -2.94, "lower_mark_eV": -6.3, "upper_mark_eV": -0.6}}, "shares_within_0.3_eV_of_the_valence_band_top_percent": {"O 2p": 74, "Cu 3d": 12, "Zn 3d": 12, "Ge 4p": 1, "the rest": 2}, "shares_within_0.3_eV_of_the_conduction_band_bottom_percent": {"Cu 3d": 69, "O 2p": 21, "Ge 4p": 2, "Ge 4s": 1, "the rest": 8}, "shares_of_the_highest_filled_state_percent": {"O 2p": 70, "Cu 3d": 21, "Zn 3d": 6, "the rest": 2}, "shares_of_the_lowest_empty_state_percent": {"Cu 3d": 68, "O 2p": 19, "Ge 4p": 3, "Ge 4s": 1, "the rest": 9}}, "ground_state": {"method": "r²SCAN+U", "program": "our DFT code", "energy_above_hull_meV_per_atom": 39, "magnetic_order": "antiferromagnetic"}, "notes_on_the_results": {"notes": ["The remaining notes are on the crystal's structure and ground state.", "The crystal's relaxation moved far from the starting structure.", "The electrons with a U may settle in several states, and this is the lowest that a search found in this cell."]}, "run_times": {"this_property": ["Our DFT code, r²SCAN+U single point with density of states (20 atoms, 80 k-points, 891-point k-mesh for the density of states, spin-polarised): 2.7 min on 16 vCPUs (AMD EPYC)."]}}